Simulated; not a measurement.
{"formula": "TiPt2Zn", "space_group": "I4/mmm", "property": "Bader charges", "method": {"name": "r²SCAN, with Bader's analysis of the density", "program": "our DFT code", "known_error": "In our tests on over 100 crystals, our DFT code's and VASP's mean charges of an element differed by 0.01 e in the median, and by about 0.3 e at most, in perchlorates, where our DFT code's match a calculation with all the electrons."}, "notes": ["A Bader charge is not an oxidation state: in a salt it's usually smaller, and in an alloy it also counts how the atoms share the space.", "Our own script averages the atoms' charges, and gives any maximum of the density on a bond between two like atoms of a non-metal or metalloid to those atoms.", "Electrons between the atoms, as in an electride, count as an atom's unless the density has a maximum there.", "The values leave out spin–orbit coupling."], "structure": {"cell": {"a": 3.961, "c": 7.474}, "sites": [["Ti", "2a", 0, 0, 0], ["Pt", "4d", 0, 0.5, 0.25], ["Zn", "2b", 0, 0, 0.5]], "relaxed_in": "r²SCAN", "starting_structure": "a calculated one from the Alexandria database"}, "values": {"mean_charges_e": {"Ti": 1.6, "Pt": -1.0, "Zn": 0.41}, "mean_basin_volumes_Å3": {"Ti": 9.1, "Pt": 19.2, "Zn": 11.1}}, "ground_state": {"method": "r²SCAN", "program": "our DFT code", "energy_above_hull_meV_per_atom": 0, "magnetic_order": "none"}, "run_times": {"this_property": ["Our DFT code, r²SCAN single point with Bader charges (4 atoms, 3,456 k-points): 24 s on 4 vCPUs (AMD EPYC)."]}}